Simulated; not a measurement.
{"formula": "Ca2Rh4ZnSb3", "space_group": "P-4m2", "property": "plasma frequency and Fermi velocity", "method": {"name": "r²SCAN", "program": "The DFT code and BoltzTraP2 26.3.1", "known_error": "In our tests on 28 metals, its plasma frequencies missed the measured ones by 13% in the median and were mostly too high, most of all in the magnets Fe and FeSn, at 1.7 and 2.6 times the measured."}, "notes": ["BoltzTraP2 interpolated the bands from 252 irreducible k-points. The sums over the Fermi surface are at 300 K, without spin–orbit coupling. The plasma frequency is Drude's, unscreened. All electrons are taken to have one mean free path λ, which isn't calculated. Correlations that make electrons heavier are left out."], "values": {"plasma_frequency_eV": 3.67, "rms_fermi_velocity_1e5_m_per_s": 4.56, "resistivity_times_mean_free_path_1e-16_ohm_m2": 17.8, "lowest_plasma_frequency_eV": 3.31, "highest_plasma_frequency_eV": 3.84, "resistivity_times_mean_free_path_along_best_axis_1e-16_ohm_m2": 16.1, "resistivity_times_mean_free_path_along_worst_axis_1e-16_ohm_m2": 22.5}, "structure": {"cell": {"a": 4.318, "c": 10.844}, "sites": [["Ca", "2g", 0, 0.5, 0.258], ["Rh", "1a", 0, 0, 0], ["Rh", "1b", 0.5, 0.5, 0], ["Rh", "2g", 0, 0.5, 0.6292], ["Zn", "1c", 0.5, 0.5, 0.5], ["Sb", "1d", 0, 0, 0.5], ["Sb", "2g", 0, 0.5, 0.8639]], "relaxed_in": "r²SCAN", "starting_structure": "a calculated one from the Alexandria database"}, "ground_state": {"method": "r²SCAN", "program": "dft", "energy_above_hull_meV_per_atom": 38, "magnetic_order": "none"}, "notes_on_the_results": {"notes": ["The plasma frequency is 3.84 eV in the ab plane and 3.31 along c, with a root mean square of 3.67. On their own k-mesh, these sums have 0.50 states per eV and atom at the Fermi level.", "The resistivity times λ is 16.1 × 10⁻¹⁶ Ω m² in the ab plane and 22.5 along c, with a harmonic mean of 17.8."]}, "run_times": {"this_property": ["r²SCAN single point with band energies (10 atoms, 256 k-points, bands at 50 k-points): 31 s on 4 vCPUs (AMD EPYC).", "r²SCAN single point with band energies, 4 runs (10 atoms, 256 k-points): from 15 s (bands at 105 k-points) to 33 s (bands at 320 k-points) on 16 vCPUs (AMD EPYC), summing to 94 s.", "BoltzTraP2, band interpolation and Boltzmann transport, 3 runs (10 atoms, 9 bands): from 4 s (50 irreducible k-points) to 5 s (252 irreducible k-points) on 4 vCPUs (AMD EPYC), summing to 13 s.", "Together these used 28 vCPU-minutes."]}}